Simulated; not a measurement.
{"formula": "Zn4MnS5", "space_group": "P3m1", "property": "refractive index and optical absorption", "method": {"name": "r²SCAN by independent particles, moved to HSE06's gap, without excitons, local fields, phonons or spin–orbit coupling", "program": "dft", "known_error": "We have no test on magnets, and in our tests on 54 other crystals with direct gaps over 1.2 eV, it missed the refractive index measured below the gap by 3% on average."}, "notes": ["In a magnet one shift for all transitions is crude, and those within an ion's own shell, which colour many such crystals, are missing. Its magnetic order, with its orbitals, has less symmetry than the given structure, and so adds to any difference between polarisations. Domains, or warmth, would average that part out.", "The onsets share the error of HSE06's gap. In our tests on eight chalcogenides of divalent manganese, HSE06 missed the measured gap by 0.3 eV on average, and was about 1 eV too narrow in the one oxide.", "The remaining notes are on the crystal's structure and ground state.", "A non-collinear magnetic order, of which none was calculated, may be lower.", "r²SCAN can choose the wrong magnetic order, or give one to a crystal that really has none."], "caution": "Some of these results are doubtful; see the notes after them.", "structure": {"cell": {"a": 3.822, "c": 31.553}, "sites": [["Zn", "1a", 0, 0, 0], ["Zn", "1a", 0, 0, 0.1974], ["Zn", "1a", 0, 0, 0.3948], ["Zn", "1a", 0, 0, 0.5922], ["Zn", "1a", 0, 0, 0.7961], ["Zn", "1b", "1/3", "2/3", 0.0987], ["Zn", "1b", "1/3", "2/3", 0.2961], ["Zn", "1b", "1/3", "2/3", 0.4936], ["Mn", "1b", "1/3", "2/3", 0.6946], ["Mn", "1b", "1/3", "2/3", 0.8984], ["S", "1a", 0, 0, 0.0741], ["S", "1a", 0, 0, 0.2715], ["S", "1a", 0, 0, 0.469], ["S", "1a", 0, 0, 0.6663], ["S", "1a", 0, 0, 0.8702], ["S", "1b", "1/3", "2/3", 0.1728], ["S", "1b", "1/3", "2/3", 0.3702], ["S", "1b", "1/3", "2/3", 0.5677], ["S", "1b", "1/3", "2/3", 0.7711], ["S", "1b", "1/3", "2/3", 0.975]], "relaxed_in": "r²SCAN", "starting_structure": "a calculated one from the Materials Project"}, "values": {"refractive_index_at_long_wavelengths": 2.27, "electronic_permittivity": 5.17, "refractive_index_at_589_nm": 2.37, "birefringence_at_long_wavelengths": 0.026, "birefringence_at_589_nm": 0.035, "abbe_number": 19, "onset_of_direct_absorption_at_1_per_μm_eV": 3.56, "onset_above_band_gap_eV": 0.48, "onset_of_direct_absorption_at_10_per_μm_eV": 3.91, "direct_absorption_at_589_nm_per_μm": 0, "efficiency_of_an_ideal_solar_cell_0.5_μm_thick_by_direct_absorption_percent": 1.5}, "ground_state": {"method": "r²SCAN", "program": "dft", "energy_above_hull_meV_per_atom": 9, "magnetic_order": "antiferromagnetic"}, "notes_on_the_results": {"notes": ["Every transition is moved up by 0.88 eV, which makes the least direct gap 3.08 eV, as in HSE06. That is also its band gap.", "The transition across r²SCAN's least direct gap is weak: its Kane energy 2|p|²/m is 0.39 eV, as a mean over polarisations (0.59 across c and 0.00 along c). The first transition at that point whose mean Kane energy is 1 eV or more lies 0.50 eV higher.", "Direct absorption that is under 1 per μm, but can still matter in a thick piece, begins at the least direct gap of 3.08 eV.", "Some polarisation reaches 1 per μm at 3.39 eV, and at 3.65 eV all of them do, a spread of 0.26 eV. By axis, it is first reached at 3.48 eV across c and 3.59 eV along c.", "Up to 10 eV, the mean ε₂, smoothed, has peaks of 9.3 at 7.2 eV and 8.8 at 8.3 eV.", "Sunlight (AM1.5G) offers 1.4 mA/cm² above the band gap of 3.08 eV, of which a film 500 nm thick on a mirror, with no reflection at its front, absorbs 0.6. With only the radiative loss of a perfect absorber with that gap, a film's efficiency would be 1.5%.", "The order of its spins splits polarisations that the given structure makes alike, so the spread of the onsets is unsure, and the birefringence may owe something to that order.", "The remaining notes are on the crystal's structure and ground state.", "In its magnetic order, a distortion strains the crystal by up to 0.2% and shifts atoms by up to 0.02 Å, which is averaged out in the structure that is given.", "Without a U, the gap in r²SCAN of a compound with moments on an open d shell can be several times too narrow."]}, "run_times": {"this_property": ["HSE06 single point with band energies (40 atoms, 15 k-points, bands at 8 k-points, spin-polarised): 3.0 min on 32 vCPUs (AMD EPYC).", "r²SCAN single point with independent-particle optics, 2 runs (40 atoms, 48 k-points, spin-polarised): 1.8 min (1 k-point for the optics, 83 empty bands) and 72 min (173 empty bands) on 16 vCPUs (AMD EPYC).", "Together these used 21 vCPU-hours."]}}